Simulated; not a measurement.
{"material": "amorphous SiO₂/largely crystalline HfO₂ with an oxide layer of 75% W and 25% Mo", "family": "dipole layers between amorphous silica and largely crystalline hafnia", "design": {"dopant": "W", "codopant": "Mo", "share": 25}, "added_cations_1e14_per_cm2": {"Mo": 1.81, "W": 5.44}, "method": "Learned potentials made this structure. NEP89 quenched the two films, and PET-MAD relaxed them, and then, with every mass set to 25 u, melted the middle of the stack at 5000 K, held it at 3200 K for 4.5 ps, cooled it to 1400 K in 9 ps and then to 100 K, and relaxed it. r²SCAN at 500 eV (PAW, Γ point, dipole correction) then relaxed it for up to 12 steps, towards 0.12 eV/Å. Atoms tagged 0 stayed where the potentials put them, and those tagged 2 moved as one body. The undoped stacks' and crystalline oxides' values were calculated beforehand in the DFT code, with the same PAW files. A threshold shift is the vacuum step of a blank, which is the same stack with a layer of HfO₂, less this stack's.", "check_against_measurements": "This method missed its check: for six elements, differences between mean shifts were 0.32 V off, where 0.25 was allowed and predicting no change gives 0.44. That supports a large change's direction, and not its size. The other quantities are unchecked. No measured shift was compared for Mo. No measured shift was compared for W.", "limits": "There is no silicon channel, gate metal or fixed charge, and the layer was put at the interface by hand. The potentials have no explicit long-range electrostatics. PET-MAD's energies favour large dipoles more than r²SCAN's do, so it probably exaggerates differences between layers. The slab's free faces can set its gap. The melt's height is fixed by an assumed volume for each oxide, which the added thickness mostly repeats.", "note": "This is one small glass. Its step scatters from glass to glass by 0.6 to 1.2 V, depending on the layer, so only the mean of many is a prediction. A state's shares are as the DFT code divides it among the atoms, and another division would give other shares.", "zero_of_the_shifts": "The blank only adds HfO₂ to HfO₂, which should shift nothing, yet its vacuum step lies 0.26 ± 0.05 V from that of the stack with no layer, for an unknown cause. So the zero of these shifts is unsure by about that much, and those from the blank were mostly more negative than the measured ones. This layer's mean shift is negative from the blank and positive from the stack with no layer, so the calculation doesn't show which way it moves a threshold.", "threshold_shift_of_all_cells_V": {"mean": -0.197, "standard_error": 0.074, "cells": 125, "mean_from_the_stack_with_no_layer": 0.069}, "r2SCAN": {"vacuum_step_hafnia_less_silica_eV": -1.935, "slab_gap_eV": 3.281, "highest_filled_state_shares": {"O": 0.96, "Si": 0.0, "Hf": 0.02, "W": 0.02, "Mo": 0.0}, "lowest_empty_state_shares": {"O": 0.38, "Si": 0.01, "Hf": 0.01, "W": 0.15, "Mo": 0.46}, "threshold_shift_V": 0.416, "largest_force_left_eV_per_angstrom": 0.1, "dopants": {"Mo": {"effective_coordination_number": 3.68, "oxygen_bond_angstrom": 1.774, "share_of_its_oxygens_on_Si": 0.12, "share_of_its_oxygens_on_Hf": 0.25}, "W": {"effective_coordination_number": 4.1, "oxygen_bond_angstrom": 1.813, "share_of_its_oxygens_on_Si": 0.04, "share_of_its_oxygens_on_Hf": 0.39}}, "Si_O_Si_bridges": 47, "oxygens_on_one_Si": 2, "O_O_bonds": 0}, "structure_from_the_learned_potentials": {"cell_angstrom": [10.5, 10.5, 31.0], "elements": "O Si O Si O O O Si O O Si Si O O Si Si O Si O Si O O O O O O Si O O Si Si O Si O O O O O O O O O Si O Si Si Si Si O O O O O O O O Si Si O O O O Si Si O O Si O O O O Si O O Hf O Hf O O O O O O O Hf Hf O Hf O O O O O O O O O O O Hf O Hf O O O Hf Hf O Hf O Hf O O O O Hf O O O O O Hf Hf Hf O Hf O Hf O O O O O Hf Hf O Hf Hf Hf O Hf O Hf O O O O O O O W O O O Mo W W O O O O O W Mo O O O W O O O O O O W O", "tags": "10011010111001110001011000111001110010000001100101111000100010110011111012112111111111122212211122222221211122212221212122211111222121122221112211111111111111111111111111111111", "positions_angstrom": [[5.705, 9.094, 12.969], [8.084, 5.656, 6.702], [2.458, 1.23, 7.898], [0.787, 1.693, 12.043], [4.037, 6.08, 10.012], [4.621, 7.228, 5.607], [2.57, 3.129, 9.907], [8.967, 0.831, 7.286], [3.958, 7.221, 12.354], [5.64, 8.097, 10.509], [3.057, 3.435, 11.427], [7.81, 8.662, 6.903], [7.625, 8.585, 8.536], [8.285, 6.705, 10.6], [3.088, 6.352, 11.314], [6.546, 9.118, 9.642], [8.011, 5.58, 8.33], [2.859, 3.557, 5.869], [8.404, 7.239, 6.375], [8.096, 6.578, 12.208], [5.014, 1.647, 7.344], [8.688, 8.004, 12.701], [10.028, 2.741, 12.1], [6.356, 9.006, 6.271], [0.539, 3.223, 8.066], [4.599, 8.04, 8.07], [5.996, 2.451, 11.421], [9.305, 4.344, 10.235], [6.507, 6.595, 12.533], [5.016, 5.669, 6.021], [3.93, 6.607, 8.496], [5.82, 1.181, 12.404], [1.234, 7.39, 9.319], [2.634, 4.926, 11.886], [9.648, 1.973, 6.337], [4.716, 5.544, 7.598], [0.953, 0.958, 10.578], [10.43, 6.488, 9.054], [6.643, 5.344, 5.937], [5.637, 10.237, 8.86], [2.336, 6.854, 8.254], [2.965, 3.714, 7.48], [6.07, 1.26, 8.491], [7.399, 3.187, 11.76], [5.456, 7.763, 12.102], [10.417, 3.417, 6.547], [4.815, 8.59, 6.541], [8.552, 9.454, 11.96], [9.85, 0.458, 8.58], [9.891, 9.649, 11.098], [7.442, 9.784, 10.807], [2.206, 2.411, 12.331], [1.776, 7.166, 10.832], [3.967, 4.629, 5.274], [7.546, 1.38, 7.844], [0.984, 8.976, 9.146], [6.393, 0.016, 13.362], [3.644, 0.997, 6.756], [3.87, 9.921, 6.326], [9.304, 4.615, 6.317], [4.654, 3.332, 11.637], [1.226, 3.705, 5.565], [9.051, 5.781, 9.532], [8.892, 3.825, 11.721], [8.76, 9.914, 6.498], [3.258, 1.998, 5.509], [0.165, 10.248, 9.798], [2.554, 0.29, 19.467], [6.011, 2.13, 9.834], [8.803, 5.182, 12.665], [0.558, 0.682, 13.305], [2.073, 2.758, 8.432], [3.276, 8.378, 20.283], [3.262, 9.141, 23.904], [8.489, 3.998, 20.415], [8.519, 7.824, 22.044], [1.509, 8.027, 24.19], [8.829, 3.363, 17.317], [1.469, 7.855, 22.024], [1.894, 3.168, 18.47], [8.562, 10.452, 21.936], [0.428, 1.142, 17.334], [1.302, 2.549, 21.935], [7.098, 2.999, 19.16], [3.165, 0.997, 21.618], [3.191, 6.686, 21.569], [1.718, 8.268, 17.748], [10.26, 0.114, 25.293], [8.509, 4.212, 25.719], [5.008, 4.211, 25.726], [5.095, 9.99, 18.001], [8.511, 1.406, 25.668], [1.512, 9.466, 25.717], [4.613, 2.187, 18.411], [5.34, 2.448, 21.88], [3.853, 4.912, 20.842], [10.259, 9.142, 23.904], [8.508, 9.464, 25.719], [5.009, 6.654, 25.669], [3.261, 5.361, 25.295], [10.257, 1.364, 23.708], [3.262, 0.111, 25.296], [1.506, 6.656, 25.662], [8.39, 2.506, 21.934], [1.506, 1.407, 25.665], [10.168, 1.145, 21.537], [10.367, 6.336, 21.608], [3.019, 5.788, 16.852], [6.76, 0.112, 25.295], [3.262, 3.892, 23.904], [8.508, 2.776, 24.193], [10.172, 10.279, 19.931], [6.756, 3.893, 23.905], [3.261, 1.365, 23.713], [5.01, 9.463, 25.722], [1.855, 4.037, 20.479], [6.754, 6.615, 23.713], [10.28, 7.746, 20.142], [6.757, 9.143, 23.903], [1.436, 10.45, 21.784], [10.259, 6.614, 23.709], [8.508, 8.027, 24.193], [6.758, 5.361, 25.297], [1.332, 9.078, 20.248], [3.301, 2.538, 20.436], [8.538, 9.023, 20.331], [5.946, 0.209, 14.92], [5.221, 9.059, 19.777], [1.512, 4.214, 25.719], [3.261, 6.615, 23.711], [5.013, 1.406, 25.671], [2.909, 1.056, 16.614], [8.511, 6.653, 25.663], [5.121, 3.56, 20.019], [6.873, 6.518, 21.668], [10.261, 3.89, 23.904], [5.01, 8.025, 24.194], [1.511, 2.776, 24.191], [10.26, 5.362, 25.292], [1.616, 5.35, 22.025], [6.752, 0.97, 21.663], [5.03, 7.448, 22.084], [5.009, 2.775, 24.196], [6.758, 1.367, 23.711], [4.661, 7.398, 18.422], [1.33, 7.073, 14.944], [5.431, 4.711, 18.277], [1.192, 2.633, 15.153], [3.904, 8.702, 15.772], [8.022, 10.433, 13.156], [8.657, 6.749, 17.495], [9.264, 1.514, 15.345], [7.487, 5.596, 16.484], [8.417, 8.302, 18.31], [2.993, 6.902, 18.094], [9.378, 1.77, 17.974], [6.888, 4.072, 17.417], [10.414, 4.697, 20.28], [6.521, 4.755, 20.882], [6.54, 8.236, 16.295], [8.175, 0.579, 17.772], [8.622, 5.345, 21.935], [2.918, 1.674, 18.225], [0.414, 1.143, 15.146], [9.687, 2.244, 19.765], [6.756, 7.811, 20.148], [9.233, 7.677, 15.803], [0.522, 7.97, 16.119], [0.667, 9.676, 15.595], [6.92, 10.33, 20.026], [4.844, 10.385, 21.434], [2.207, 6.085, 19.527], [6.252, 3.07, 16.219], [8.273, 5.583, 18.887], [5.362, 9.482, 16.242], [10.431, 6.462, 17.52]]}, "structure_after_r2SCAN": {"cell_angstrom": [10.5, 10.5, 31.0], "elements": "O Si O Si O O O Si O O Si Si O O Si Si O Si O Si O O O O O O Si O O Si Si O Si O O O O O O O O O Si O Si Si Si Si O O O O O O O O Si Si O O O O Si Si O O Si O O O O Si O O Hf O Hf O O O O O O O Hf Hf O Hf O O O O O O O O O O O Hf O Hf O O O Hf Hf O Hf O Hf O O O O Hf O O O O O Hf Hf Hf O Hf O Hf O O O O O Hf Hf O Hf Hf Hf O Hf O Hf O O O O O O O W O O O Mo W W O O O O O W Mo O O O W O O O O O O W O", "tags": "10011010111001110001011000111001110010000001100101111000100010110011111012112111111111122212211122222221211122212221212122211111222121122221112211111111111111111111111111111111", "positions_angstrom": [[5.75, 9.102, 12.971], [8.084, 5.656, 6.702], [2.458, 1.23, 7.898], [0.803, 1.73, 11.997], [4.048, 6.095, 10.017], [4.621, 7.228, 5.607], [2.577, 3.153, 9.9], [8.967, 0.831, 7.286], [3.963, 7.26, 12.346], [5.657, 8.114, 10.512], [3.079, 3.456, 11.415], [7.81, 8.662, 6.903], [7.625, 8.585, 8.536], [8.274, 6.709, 10.59], [3.097, 6.37, 11.316], [6.556, 9.13, 9.637], [8.011, 5.58, 8.33], [2.859, 3.557, 5.869], [8.404, 7.239, 6.375], [8.095, 6.581, 12.195], [5.014, 1.647, 7.344], [8.686, 8.01, 12.678], [10.049, 2.771, 12.071], [6.356, 9.006, 6.271], [0.539, 3.223, 8.066], [4.599, 8.04, 8.07], [6.013, 2.456, 11.431], [9.302, 4.352, 10.222], [6.509, 6.598, 12.532], [5.016, 5.669, 6.021], [3.93, 6.607, 8.496], [5.848, 1.206, 12.458], [1.234, 7.39, 9.317], [2.661, 4.939, 11.895], [9.648, 1.973, 6.337], [4.716, 5.544, 7.598], [0.959, 0.978, 10.546], [10.43, 6.488, 9.054], [6.643, 5.344, 5.937], [5.637, 10.237, 8.86], [2.336, 6.854, 8.254], [2.965, 3.714, 7.48], [6.07, 1.26, 8.491], [7.414, 3.193, 11.759], [5.47, 7.772, 12.096], [10.417, 3.417, 6.547], [4.815, 8.59, 6.541], [8.584, 9.454, 11.93], [9.85, 0.458, 8.58], [9.921, 9.642, 11.081], [7.459, 9.805, 10.798], [2.232, 2.414, 12.301], [1.779, 7.166, 10.829], [3.967, 4.629, 5.274], [7.546, 1.38, 7.844], [0.984, 8.976, 9.146], [6.466, 0.014, 13.339], [3.644, 0.997, 6.756], [3.87, 9.921, 6.326], [9.304, 4.615, 6.317], [4.673, 3.337, 11.626], [1.226, 3.705, 5.565], [9.049, 5.789, 9.527], [8.898, 3.843, 11.708], [8.76, 9.914, 6.498], [3.258, 1.998, 5.509], [0.179, 10.253, 9.781], [2.777, 0.584, 19.258], [6.024, 2.101, 9.854], [8.815, 5.194, 12.654], [0.56, 0.735, 13.265], [2.073, 2.758, 8.432], [3.443, 8.666, 20.046], [3.476, 9.483, 23.648], [8.701, 4.326, 20.111], [8.737, 8.153, 21.81], [1.724, 8.369, 23.933], [9.048, 3.548, 17.198], [1.687, 8.169, 21.8], [2.075, 3.441, 18.19], [8.782, 10.814, 21.689], [0.707, 1.253, 17.234], [1.532, 2.887, 21.693], [7.271, 3.2, 19.026], [3.392, 1.36, 21.364], [3.396, 6.98, 21.31], [1.918, 8.403, 17.463], [10.475, 0.456, 25.036], [8.723, 4.554, 25.462], [5.222, 4.553, 25.469], [5.396, 10.113, 17.865], [8.726, 1.748, 25.411], [1.727, 9.808, 25.46], [4.82, 2.4, 18.164], [5.485, 2.765, 21.662], [4.077, 5.235, 20.575], [10.474, 9.484, 23.647], [8.723, 9.806, 25.462], [5.224, 6.996, 25.412], [3.476, 5.703, 25.038], [10.471, 1.706, 23.451], [3.476, 0.453, 25.039], [1.721, 6.998, 25.405], [8.614, 2.867, 21.697], [1.72, 1.749, 25.408], [10.405, 1.481, 21.304], [10.586, 6.651, 21.356], [3.311, 5.931, 16.67], [6.975, 0.454, 25.038], [3.477, 4.234, 23.647], [8.723, 3.118, 23.936], [10.399, 10.612, 19.705], [6.97, 4.235, 23.648], [3.476, 1.707, 23.456], [5.225, 9.804, 25.465], [2.053, 4.361, 20.18], [6.969, 6.957, 23.456], [10.52, 8.072, 19.93], [6.972, 9.485, 23.646], [1.664, 10.79, 21.573], [10.474, 6.956, 23.452], [8.723, 8.369, 23.936], [6.973, 5.703, 25.04], [1.554, 9.411, 20.05], [3.499, 2.874, 20.138], [8.763, 9.351, 20.103], [6.133, 0.122, 14.949], [5.443, 9.249, 19.743], [1.727, 4.556, 25.462], [3.476, 6.957, 23.454], [5.228, 1.747, 25.414], [3.107, 1.264, 16.392], [8.726, 6.995, 25.406], [5.335, 3.872, 19.728], [7.111, 6.806, 21.419], [10.475, 4.232, 23.647], [5.224, 8.367, 23.937], [1.726, 3.118, 23.934], [10.475, 5.704, 25.035], [1.832, 5.661, 21.758], [6.992, 1.37, 21.393], [5.256, 7.832, 21.755], [5.223, 3.116, 23.939], [6.973, 1.709, 23.454], [4.91, 7.564, 18.363], [1.501, 7.205, 14.677], [5.668, 4.894, 17.961], [1.342, 2.75, 14.967], [4.238, 8.529, 15.865], [8.086, 10.453, 13.125], [8.72, 7.084, 17.161], [9.444, 1.594, 15.46], [7.722, 5.708, 16.122], [8.77, 8.572, 18.13], [3.261, 7.127, 17.831], [9.626, 1.923, 17.793], [7.162, 4.261, 17.134], [10.62, 5.036, 20.003], [6.725, 5.065, 20.622], [6.962, 8.152, 16.398], [8.407, 0.737, 17.764], [8.839, 5.663, 21.652], [3.111, 1.941, 17.979], [0.595, 1.253, 15.084], [9.93, 2.562, 19.546], [7.048, 8.057, 19.885], [9.413, 8.007, 15.502], [0.722, 8.112, 15.868], [1.021, 9.833, 15.414], [7.081, 10.565, 19.883], [5.03, 10.714, 21.245], [2.414, 6.356, 19.255], [6.572, 3.189, 15.969], [8.373, 5.861, 18.542], [5.694, 9.367, 16.255], [10.499, 6.683, 17.172]]}, "run_times": ["melt and quench of 2 cells with the learned potential PET-MAD, 64 runs (176 atoms): 2,081 to 5,469 s each on 4 vCPUs (AMD EPYC, Intel Xeon).", "r²SCAN relaxation, 127 runs (176 atoms): 154 to 815 s each on 16 vCPUs (AMD EPYC, Intel Xeon).", "HSE06 single point, 4 runs (176 atoms): 682 to 804 s each on 16 vCPUs (AMD EPYC, Intel Xeon)."]}